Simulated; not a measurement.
{"formula": "K3PuF6", "space_group": "P2_1/c", "property": "refractive index and optical absorption", "method": {"name": "r²SCAN by independent particles, moved to HSE06's gap, without excitons, local fields, phonons or spin–orbit coupling", "program": "dft", "known_error": "We have no test on magnets, and in our tests on 54 other crystals with direct gaps over 1.2 eV, it missed the refractive index measured below the gap by 3% on average."}, "notes": ["Spin–orbit coupling, which is left out, splits a partly filled f shell, and may change the gap and this spectrum markedly.", "The onsets share the error of HSE06's gap. We have no test on such magnets, and in our tests on four magnetic dioxides of actinides HSE06 missed the measured gap by 0.3 eV on average.", "Coordinates of k are in the reciprocal axes of the conventional cell.", "The remaining notes are on the crystal's structure and ground state.", "A partly filled 5f shell has several states in r²SCAN, and a calculation can end in one that is up to 0.1 eV per atom above the lowest, with another gap and another ranking of the magnetic orders.", "r²SCAN puts the filled 5f levels of plutonium too high and the empty ones too low, so the real gap may be much wider than r²SCAN's, as it was by 1.5 to 2 eV in our tests of three dioxides.", "With spin–orbit coupling a gap in r²SCAN is usually too narrow, so it needn't be nearer the real one than the gap without.", "r²SCAN can choose the wrong magnetic order, or give one to a crystal that really has none."], "caution": "Some of these results are doubtful; see the notes after them.", "structure": {"cell": {"a": 6.448, "b": 6.66, "c": 10.852, "beta": 123.51}, "sites": [["K", "2a", 0, 0, 0], ["K", "4e", 0.2136, 0.054, 0.7334], ["Pu", "2d", 0.5, 0, 0.5], ["F", "4e", 0.1626, 0.1744, 0.4554], ["F", "4e", 0.2284, 0.7281, 0.4107], ["F", "4e", 0.4016, 0.0784, 0.2697]], "relaxed_in": "r²SCAN", "starting_structure": "a calculated one from the Alexandria database"}, "values": {"refractive_index_at_long_wavelengths": 1.43, "electronic_permittivity": 2.04, "refractive_index_at_589_nm": 1.44, "refractive_index_at_589_nm_by_polarisation": {"along b": 1.43, "nearly perpendicular to the ab plane": 1.44, "at 7° from a": 1.44}, "birefringence_at_long_wavelengths": 0.012, "birefringence_at_589_nm": 0.013, "abbe_number": 74, "onset_of_direct_absorption_at_1_per_μm_eV": 5.93, "onset_above_band_gap_eV": 2.24, "onset_of_direct_absorption_at_10_per_μm_eV": 6.24, "direct_absorption_at_589_nm_per_μm": 0, "efficiency_of_an_ideal_solar_cell_0.5_μm_thick_by_direct_absorption_percent": 0.0}, "ground_state": {"method": "r²SCAN", "program": "dft", "energy_above_hull_meV_per_atom": 37, "magnetic_order": "ferromagnetic", "kind_of_order_is_decided_in_this_method": false}, "notes_on_the_results": {"notes": ["Every transition is moved up by 2.27 eV, which makes the least direct gap 3.69 eV, as in HSE06. That is also its band gap.", "The transition across r²SCAN's least direct gap, at the zone-boundary point k = (0, 0.5, 0.5), is forbidden or nearly so: its Kane energy 2|p|²/m is under 0.01 eV. No transition at that point up to 3.0 eV higher has a mean Kane energy of 1 eV.", "Direct absorption that is under 1 per μm, but can still matter in a thick piece, begins at the least direct gap of 3.69 eV.", "Some polarisation reaches 1 per μm at 5.84 eV, and at 6.10 eV all of them do, a spread of 0.26 eV. The first polarisation lies at 17° from c and the last at 12° from a, 85° apart.", "Up to 11 eV, the mean ε₂, smoothed by 0.1 eV, has peaks of 0.82 at 6.6 eV, 0.29 at 9.0 eV and 1.0 at 10.2 eV.", "The shift exceeds the gap that it corrects, so the strength of the absorption near the edge is uncertain. Where that absorption is strong, the index is uncertain too, even at long wavelengths. In a magnet one shift for all transitions is crude, and those within an ion's own shell, which colour many such crystals, are missing. With Pu, spin–orbit coupling could lower the edge by anything from almost nothing to about 1.2 eV, and no value from this spectrum is corrected for that. If p, d or f levels of Pu form a band edge, spin–orbit coupling mixes them, which can brighten a weak or forbidden transition, though not one that parity forbids, and can shrink the spread between polarisations. r²SCAN misplaces the f levels of Pu, so the transitions from or to them are unreliable.", "The remaining notes are on the crystal's structure and ground state.", "The ground state's moments on plutonium are the spins alone, without the orbital moments that spin–orbit coupling brings. The real moments on plutonium, and their order, may be quite different, or they may vanish.", "The magnetic order is undecided, since the lowest states are too close to rank with confidence."]}, "run_times": {"this_property": ["HSE06 single point with band energies, 2 runs (20 atoms, 24 k-points, bands at 6 k-points, spin-polarised): 9.2 to 22 min each on 16 vCPUs.", "PBEsol+U single point, 2 runs (20 atoms, 8 k-points, spin-polarised): 16 to 34 s each on 4 vCPUs (AMD EPYC).", "PBEsol+U search for the lowest filling of the orbitals (20 atoms, 8 k-points, spin-polarised, light settings): 3.3 min on 4 vCPUs (Intel Xeon).", "r²SCAN single point with independent-particle optics, 2 runs (20 atoms, 96 k-points, spin-polarised): 97 s (1 k-point for the optics, 52 empty bands) and 11 min (100 empty bands, k·p interpolation between the k-points) on 16 vCPUs.", "Together these used 12 vCPU-hours."]}}